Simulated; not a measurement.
{"formula": "RhSi", "space_group": "P2_1/c", "property": "shifts of the vibrations at Γ with pressure", "method": {"name": "harmonic modes at Γ, from force constants by perturbation theory in r²SCAN, in cells with 2% less and more volume, with the shape and atoms relaxed", "program": "The DFT code, with our own scripts for the modes and their slopes", "known_error": "In our only test on a metal, Sb, the slope was nearly twice the measured one, while in 14 insulators without moments, half of 62 measured slopes, all under 10 cm⁻¹ per GPa, were met within 0.4."}, "notes": ["A Grüneisen parameter is −d ln ν/d ln V, and a slope is that times the frequency over the bulk modulus, both at zero pressure and 0 K.", "In our tests, two codes' Grüneisen parameters differed by up to 0.15 for lines above 170 cm⁻¹, and mostly by up to 0.4 for those from 90 to 150, and none under 90 was compared. For a line near 90 cm⁻¹ that pressure softens fast, they were −5.9 and −4.4.", "In our tests on 20 non-magnetic metals in r²SCAN, 1.5 times the k-points along each axis changed the highest line's Grüneisen parameter by 3% or less in 18, and by 10 and 14% in the other two.", "The cell's angles change too, so the axes' changes needn't add up to the volume's.", "The k-points can move a metal's low modes far: in our tests a denser mesh raised one by half in one metal, and made a large imaginary one real in another.", "The remaining notes are on the crystal's structure and ground state.", "A real form can lie above another if it is made at high pressure or temperature. DFT can also misrank two forms, as r²SCAN puts rutile above anatase, and hcp Co above bcc."], "caution": "Some of these results are doubtful; see the notes after them.", "structure": {"cell": {"a": 4.563, "b": 4.567, "c": 5.584, "beta": 114.92}, "sites": [["Rh", "4e", 0.2, 0.1432, 0.3802], ["Si", "4e", 0.2851, 0.646, 0.5555]], "relaxed_in": "r²SCAN", "starting_structure": "a measured one from the Crystallography Open Database"}, "values": {"highest_mode_slope_cm-1_per_GPa": 3.0, "highest_mode_gruneisen_parameter": 1.27, "least_gruneisen_parameter_of_modes_from_50_cm-1": -0.3, "modes": [{"frequency_cm-1": 129, "symmetry": "Ag", "allowed_in": "Raman", "gruneisen_parameter": 0.3, "slope_cm-1_per_GPa": 0.3, "kinetic_energy_and_motion": "Rh 85%, Si 15%"}, {"frequency_cm-1": 158, "symmetry": "Bu", "allowed_in": "infrared", "gruneisen_parameter": 0.4, "slope_cm-1_per_GPa": 0.4, "kinetic_energy_and_motion": "Rh 73%, Si 27%"}, {"frequency_cm-1": 166, "symmetry": "Au", "allowed_in": "infrared", "gruneisen_parameter": -0.3, "slope_cm-1_per_GPa": -0.2, "kinetic_energy_and_motion": "Rh 88%"}, {"frequency_cm-1": 170, "symmetry": "Ag", "allowed_in": "Raman", "gruneisen_parameter": 1.55, "slope_cm-1_per_GPa": 1.5, "kinetic_energy_and_motion": "Rh 92%"}, {"frequency_cm-1": 192, "symmetry": "Bg", "allowed_in": "Raman", "gruneisen_parameter": 1.2, "slope_cm-1_per_GPa": 1.3, "kinetic_energy_and_motion": "Rh 92%"}, {"frequency_cm-1": 200, "symmetry": "Au", "allowed_in": "infrared", "gruneisen_parameter": 2.52, "slope_cm-1_per_GPa": 2.9, "kinetic_energy_and_motion": "Rh 97%"}, {"frequency_cm-1": 210, "symmetry": "Bg", "allowed_in": "Raman", "gruneisen_parameter": 1.72, "slope_cm-1_per_GPa": 2.1, "kinetic_energy_and_motion": "Rh 91%"}, {"frequency_cm-1": 236, "symmetry": "Ag", "allowed_in": "Raman", "gruneisen_parameter": 0.56, "slope_cm-1_per_GPa": 0.8, "kinetic_energy_and_motion": "Rh 82%, Si 18%"}, {"frequency_cm-1": 242, "symmetry": "Bg", "allowed_in": "Raman", "gruneisen_parameter": 1.39, "slope_cm-1_per_GPa": 1.9, "kinetic_energy_and_motion": "Rh 87%"}, {"frequency_cm-1": 251, "symmetry": "Ag", "allowed_in": "Raman", "gruneisen_parameter": 1.18, "slope_cm-1_per_GPa": 1.7, "kinetic_energy_and_motion": "Si 74%, Rh 26%"}, {"frequency_cm-1": 258, "symmetry": "Au", "allowed_in": "infrared", "gruneisen_parameter": 2.32, "slope_cm-1_per_GPa": 3.4, "kinetic_energy_and_motion": "Si 88%; stretches Rh–Si"}, {"frequency_cm-1": 263, "symmetry": "Bu", "allowed_in": "infrared", "gruneisen_parameter": 0.4, "slope_cm-1_per_GPa": 0.6, "kinetic_energy_and_motion": "Si 71%, Rh 29%; stretches Rh–Si"}, {"frequency_cm-1": 266, "symmetry": "Bg", "allowed_in": "Raman", "gruneisen_parameter": 0.85, "slope_cm-1_per_GPa": 1.3, "kinetic_energy_and_motion": "Si 88%"}, {"frequency_cm-1": 272, "symmetry": "Bu", "allowed_in": "infrared", "gruneisen_parameter": 1.96, "slope_cm-1_per_GPa": 3.1, "kinetic_energy_and_motion": "Si 71%, Rh 29%; stretches Rh–Si"}, {"frequency_cm-1": 321, "symmetry": "Ag", "allowed_in": "Raman", "gruneisen_parameter": 0.91, "slope_cm-1_per_GPa": 1.7, "kinetic_energy_and_motion": "Si 89%; stretches Rh–Si"}, {"frequency_cm-1": 323, "symmetry": "Au", "allowed_in": "infrared", "gruneisen_parameter": 0.16, "slope_cm-1_per_GPa": 0.3, "kinetic_energy_and_motion": "Si 90%"}, {"frequency_cm-1": 343, "symmetry": "Bg", "allowed_in": "Raman", "gruneisen_parameter": 1.1, "slope_cm-1_per_GPa": 2.2, "kinetic_energy_and_motion": "Si 91%; stretches Rh–Si"}, {"frequency_cm-1": 381, "symmetry": "Bu", "allowed_in": "infrared", "gruneisen_parameter": 1.22, "slope_cm-1_per_GPa": 2.7, "kinetic_energy_and_motion": "Si 87%; stretches Rh–Si"}, {"frequency_cm-1": 386, "symmetry": "Au", "allowed_in": "infrared", "gruneisen_parameter": 0.95, "slope_cm-1_per_GPa": 2.1, "kinetic_energy_and_motion": "Si 87%; stretches Rh–Si"}, {"frequency_cm-1": 387, "symmetry": "Ag", "allowed_in": "Raman", "gruneisen_parameter": 0.93, "slope_cm-1_per_GPa": 2.0, "kinetic_energy_and_motion": "Si 96%; stretches Rh–Si"}, {"frequency_cm-1": 418, "symmetry": "Bg", "allowed_in": "Raman", "gruneisen_parameter": 1.27, "slope_cm-1_per_GPa": 3.0, "kinetic_energy_and_motion": "Si 91%; stretches Rh–Si"}], "bulk_modulus_GPa": 174, "percent_change_of_axes_for_1_percent_of_volume": {"a": 0.19, "b": 0.08, "c": 0.49}}, "ground_state": {"method": "r²SCAN", "program": "dft", "energy_above_hull_meV_per_atom": 24, "magnetic_order": "none"}, "notes_on_the_results": {"notes": ["If it's really a metal, free electrons largely hide the infrared lines.", "A separate calculation of its harmonic spectrum, by frozen waves, found no imaginary mode at its own wavevectors.", "The remaining notes are on the crystal's structure and ground state.", "The crystal lies 24 meV per atom above another structure of this formula, one from the Materials Project in space group Pnma."]}, "run_times": {"this_property": ["r²SCAN relaxation in a fixed cell, 9 runs (8 atoms, 864 k-points): from 11 s (4 steps) to 34 s (5 steps) on 16 vCPUs, summing to 3.3 min.", "r²SCAN DFPT Γ-point phonons with their ground state, 3 runs (8 atoms, 864 k-points): 13 to 17 min each on 16 vCPUs (Intel Xeon), summing to 44 min.", "Together these used 13 vCPU-hours."]}}